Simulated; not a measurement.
{"material": "amorphous SiO₂/largely crystalline HfO₂ with an oxide layer of 50% Ga and 50% Mo", "family": "dipole layers between amorphous silica and largely crystalline hafnia", "design": {"dopant": "Ga", "codopant": "Mo", "share": 50}, "added_cations_1e14_per_cm2": {"Ga": 3.63, "Mo": 3.63}, "method": "Learned potentials made this structure. NEP89 quenched the two films, and PET-MAD relaxed them, and then, with every mass set to 25 u, melted the middle of the stack at 5000 K, held it at 3200 K for 4.5 ps, cooled it to 1400 K in 9 ps and then to 100 K, and relaxed it. r²SCAN at 500 eV (PAW, Γ point, dipole correction) then relaxed it for up to 12 steps, towards 0.12 eV/Å. Atoms tagged 0 stayed where the potentials put them, and those tagged 2 moved as one body. The undoped stacks' and crystalline oxides' values were calculated beforehand in the DFT code, with the same PAW files. A threshold shift is the vacuum step of a blank, which is the same stack with a layer of HfO₂, less this stack's.", "check_against_measurements": "This method missed its check: for six elements, differences between mean shifts were 0.32 V off, where 0.25 was allowed and predicting no change gives 0.44. That supports a large change's direction, and not its size. The other quantities are unchecked. No measured shift was compared for Ga. No measured shift was compared for Mo.", "limits": "There is no silicon channel, gate metal or fixed charge, and the layer was put at the interface by hand. The potentials have no explicit long-range electrostatics. PET-MAD's energies favour large dipoles more than r²SCAN's do, so it probably exaggerates differences between layers. The slab's free faces can set its gap. The melt's height is fixed by an assumed volume for each oxide, which the added thickness mostly repeats.", "note": "This is one small glass. Its step scatters from glass to glass by 0.6 to 1.2 V, depending on the layer, so only the mean of many is a prediction. A state's shares are as the DFT code divides it among the atoms, and another division would give other shares.", "zero_of_the_shifts": "The blank only adds HfO₂ to HfO₂, which should shift nothing, yet its vacuum step lies 0.26 ± 0.05 V from that of the stack with no layer, for an unknown cause. So the zero of these shifts is unsure by about that much, and those from the blank were mostly more negative than the measured ones.", "threshold_shift_of_all_cells_V": {"mean": -0.004, "standard_error": 0.075, "cells": 128, "mean_from_the_stack_with_no_layer": 0.261}, "r2SCAN": {"vacuum_step_hafnia_less_silica_eV": -1.35, "slab_gap_eV": 2.475, "highest_filled_state_shares": {"O": 0.94, "Si": 0.01, "Hf": 0.0, "Mo": 0.0, "Ga": 0.04}, "lowest_empty_state_shares": {"O": 0.39, "Si": 0.0, "Hf": 0.04, "Mo": 0.57, "Ga": 0.0}, "threshold_shift_V": 0.466, "largest_force_left_eV_per_angstrom": 1.124, "dopants": {"Ga": {"effective_coordination_number": 3.78, "oxygen_bond_angstrom": 1.83, "share_of_its_oxygens_on_Si": 0.25, "share_of_its_oxygens_on_Hf": 0.25}, "Mo": {"effective_coordination_number": 4.29, "oxygen_bond_angstrom": 1.808, "share_of_its_oxygens_on_Si": 0.06, "share_of_its_oxygens_on_Hf": 0.53}}, "Si_O_Si_bridges": 46, "oxygens_on_one_Si": 4, "O_O_bonds": 0}, "structure_from_the_learned_potentials": {"cell_angstrom": [10.5, 10.5, 30.0], "elements": "O Si O O O O Si O O O Si O O Si O O Si Si Si O O Si O O O Si Si O Si O O O Si O O Si Si O O Si O Si O Si O O O O Si Si O O Si O O Si O O Si O O O O O O O Si O O O Si O O O Hf O O O O O Hf O O Hf O O Hf O O O Hf O O O Hf O O O Hf O Hf O O O O O O O O O O O Hf O O Hf Hf Hf O O Hf O O Hf Hf Hf Hf Hf Hf Hf O O O Hf Hf Hf O O O O O O Hf O Mo Mo Mo O O O O O O O O Ga O O O O O Ga O O Mo Ga O O Ga O", "tags": "01001000101100110111010010110011010010011000100000010010000101110110111111221222111211221221211221211122211212222211212222212122211111112111121211111111111111111111111111", "positions_angstrom": [[7.891, 5.193, 6.549], [9.314, 1.88, 10.877], [6.822, 0.282, 8.279], [1.609, 0.13, 8.23], [2.014, 1.542, 10.452], [0.536, 1.276, 6.108], [8.693, 3.921, 7.213], [8.406, 7.182, 8.25], [3.934, 9.157, 12.303], [0.491, 7.145, 8.143], [8.782, 4.79, 10.275], [7.848, 1.867, 10.076], [2.058, 3.404, 5.599], [9.74, 7.282, 9.189], [9.724, 6.098, 10.284], [7.06, 8.946, 10.168], [4.563, 2.6, 8.488], [4.001, 7.652, 11.703], [2.098, 5.315, 11.795], [7.312, 5.348, 10.616], [5.439, 8.671, 7.982], [9.853, 9.198, 11.625], [3.94, 5.146, 5.46], [1.858, 6.798, 5.87], [2.187, 5.526, 10.141], [4.308, 0.776, 6.159], [5.829, 5.644, 11.104], [10.214, 9.954, 17.089], [6.03, 9.64, 9.133], [7.02, 7.79, 6.076], [6.282, 10.324, 12.327], [4.02, 1.353, 12.104], [7.302, 1.797, 8.545], [10.081, 8.589, 10.138], [4.41, 7.724, 5.715], [0.564, 7.515, 6.546], [7.496, 9.566, 11.599], [9.622, 7.086, 5.918], [4.414, 2.258, 5.41], [3.149, 2.421, 11.202], [10.284, 1.762, 12.34], [1.221, 1.483, 9.032], [6.127, 2.892, 8.586], [3.434, 6.524, 6.196], [5.57, 7.136, 11.734], [3.928, 3.719, 7.533], [5.436, 10.142, 5.802], [4.317, 1.161, 7.751], [8.194, 6.815, 6.67], [3.628, 3.622, 5.944], [8.135, 2.38, 7.261], [3.158, 6.447, 12.395], [0.884, 2.815, 6.528], [3.536, 6.479, 7.806], [10.208, 1.5, 9.562], [1.424, 10.497, 6.608], [8.848, 4.271, 8.774], [2.868, 0.084, 5.871], [5.616, 8.594, 6.366], [9.27, 3.565, 11.202], [0.703, 9.109, 6.289], [8.506, 8.488, 12.312], [2.604, 3.734, 11.997], [4.91, 10.326, 10.107], [10.112, 3.799, 6.44], [4.071, 2.854, 9.975], [3.452, 6.269, 9.4], [1.507, 2.741, 8.045], [4.801, 5.466, 9.879], [8.85, 0.078, 11.346], [4.74, 10.455, 11.727], [3.548, 7.728, 10.135], [6.48, 7.609, 19.112], [8.786, 0.944, 18.73], [10.102, 0.566, 23.06], [8.355, 9.95, 22.773], [10.177, 3.187, 17.547], [6.603, 9.628, 24.585], [8.353, 7.226, 22.581], [8.35, 1.976, 22.574], [8.183, 6.882, 20.159], [2.938, 10.316, 17.251], [4.199, 3.458, 19.288], [4.852, 8.48, 24.162], [9.874, 3.258, 20.394], [2.977, 7.953, 18.746], [1.351, 8.482, 24.166], [1.351, 4.703, 22.776], [8.197, 5.627, 13.438], [4.851, 9.95, 22.771], [8.351, 3.227, 24.16], [3.084, 1.074, 20.82], [8.352, 4.701, 22.774], [10.026, 0.72, 20.969], [6.43, 9.583, 19.425], [3.103, 1.935, 24.529], [3.106, 7.186, 24.538], [6.549, 6.033, 20.995], [6.602, 5.815, 23.065], [1.718, 3.656, 19.562], [9.622, 1.463, 16.878], [1.486, 5.721, 18.436], [4.85, 4.702, 22.774], [6.598, 7.187, 24.533], [6.601, 1.935, 24.528], [1.19, 0.787, 18.938], [7.718, 1.762, 16.209], [4.848, 7.227, 22.578], [8.393, 8.969, 20.009], [4.85, 1.976, 22.574], [10.098, 1.934, 24.532], [1.351, 9.951, 22.773], [3.101, 0.566, 23.059], [1.348, 7.229, 22.583], [4.902, 0.612, 18.926], [8.238, 2.087, 20.459], [8.353, 8.479, 24.164], [3.04, 10.069, 19.173], [3.1, 9.628, 24.586], [1.348, 1.978, 22.576], [4.85, 3.227, 24.16], [10.103, 9.626, 24.589], [10.099, 7.184, 24.542], [1.16, 1.982, 20.503], [10.101, 5.817, 23.068], [1.409, 7.137, 20.207], [1.35, 3.229, 24.162], [6.604, 0.564, 23.058], [3.1, 5.817, 23.066], [0.237, 8.057, 16.658], [6.683, 3.195, 20.888], [3.044, 6.19, 20.943], [6.677, 0.594, 20.878], [10.122, 9.845, 19.285], [5.129, 2.074, 20.428], [4.855, 6.94, 20.295], [6.601, 4.375, 24.587], [8.574, 5.565, 18.762], [6.665, 10.059, 17.426], [10.194, 6.135, 20.778], [7.703, 2.818, 13.551], [10.101, 4.374, 24.59], [10.258, 4.603, 18.92], [3.1, 4.375, 24.589], [3.487, 6.979, 17.133], [6.288, 1.301, 17.184], [6.928, 4.431, 13.69], [10.133, 4.088, 14.719], [6.251, 4.601, 15.224], [2.693, 2.859, 17.137], [2.316, 0.973, 14.453], [0.724, 5.627, 12.539], [4.879, 1.594, 16.155], [4.678, 8.969, 20.264], [9.988, 7.07, 15.209], [0.796, 0.564, 13.603], [3.228, 5.256, 16.532], [5.608, 4.608, 12.378], [10.041, 1.21, 14.874], [4.239, 5.815, 18.602], [0.565, 9.542, 12.59], [10.109, 5.726, 13.99], [4.879, 7.639, 16.483], [1.355, 9.13, 20.254], [2.976, 4.223, 18.237], [9.573, 2.704, 13.792], [6.56, 2.383, 18.56], [10.393, 7.81, 18.612], [3.012, 1.169, 16.082], [2.113, 7.794, 16.208]]}, "structure_after_r2SCAN": {"cell_angstrom": [10.5, 10.5, 30.0], "elements": "O Si O O O O Si O O O Si O O Si O O Si Si Si O O Si O O O Si Si O Si O O O Si O O Si Si O O Si O Si O Si O O O O Si Si O O Si O O Si O O Si O O O O O O O Si O O O Si O O O Hf O O O O O Hf O O Hf O O Hf O O O Hf O O O Hf O O O Hf O Hf O O O O O O O O O O O Hf O O Hf Hf Hf O O Hf O O Hf Hf Hf Hf Hf Hf Hf O O O Hf Hf Hf O O O O O O Hf O Mo Mo Mo O O O O O O O O Ga O O O O O Ga O O Mo Ga O O Ga O", "tags": "01001000101100110111010010110011010010011000100000010010000101110110111111221222111211221221211221211122211212222211212222212122211111112111121211111111111111111111111111", "positions_angstrom": [[7.891, 5.193, 6.549], [9.319, 1.866, 10.846], [6.822, 0.282, 8.279], [1.609, 0.13, 8.23], [2.002, 1.512, 10.459], [0.536, 1.276, 6.108], [8.693, 3.921, 7.213], [8.406, 7.182, 8.25], [3.92, 9.059, 12.314], [0.491, 7.145, 8.143], [8.829, 4.788, 10.276], [7.84, 1.846, 10.082], [2.058, 3.404, 5.599], [9.74, 7.282, 9.189], [9.771, 6.1, 10.282], [7.029, 8.917, 10.169], [4.563, 2.6, 8.488], [3.996, 7.548, 11.727], [2.119, 5.206, 11.764], [7.372, 5.353, 10.65], [5.439, 8.671, 7.982], [9.788, 9.106, 11.551], [3.94, 5.146, 5.46], [1.858, 6.798, 5.87], [2.252, 5.414, 10.113], [4.308, 0.776, 6.159], [5.856, 5.559, 11.076], [10.063, 9.096, 16.802], [6.03, 9.64, 9.133], [7.02, 7.79, 6.076], [6.241, 10.234, 12.362], [4.031, 1.281, 12.098], [7.302, 1.797, 8.545], [10.006, 8.633, 10.031], [4.41, 7.724, 5.715], [0.564, 7.515, 6.546], [7.454, 9.507, 11.613], [9.622, 7.086, 5.918], [4.414, 2.258, 5.41], [3.168, 2.353, 11.205], [10.295, 1.677, 12.266], [1.221, 1.483, 9.032], [6.127, 2.892, 8.586], [3.434, 6.524, 6.196], [5.555, 7.009, 11.778], [3.928, 3.719, 7.533], [5.436, 10.142, 5.802], [4.317, 1.161, 7.751], [8.194, 6.815, 6.67], [3.628, 3.622, 5.944], [8.135, 2.38, 7.261], [3.134, 6.351, 12.402], [0.884, 2.815, 6.528], [3.536, 6.479, 7.806], [10.197, 1.464, 9.532], [1.424, 10.497, 6.608], [8.848, 4.271, 8.774], [2.868, 0.084, 5.871], [5.616, 8.594, 6.366], [9.302, 3.536, 11.176], [0.703, 9.109, 6.289], [8.465, 8.391, 12.262], [2.647, 3.653, 12.018], [4.892, 10.284, 10.113], [10.112, 3.799, 6.44], [4.075, 2.808, 9.978], [3.492, 6.206, 9.386], [1.507, 2.741, 8.045], [4.876, 5.429, 9.806], [8.804, 0.012, 11.372], [4.711, 10.364, 11.734], [3.564, 7.644, 10.159], [6.196, 6.615, 18.795], [8.471, -0.021, 18.384], [9.8, -0.453, 22.679], [8.053, 8.931, 22.392], [9.924, 2.279, 17.193], [6.301, 8.609, 24.204], [8.051, 6.207, 22.2], [8.048, 0.957, 22.192], [7.905, 5.907, 19.793], [2.519, 9.416, 16.746], [3.926, 2.653, 19.109], [4.55, 7.461, 23.781], [9.55, 2.279, 19.99], [2.387, 7.103, 17.995], [1.049, 7.463, 23.785], [1.049, 3.684, 22.394], [8.144, 5.292, 13.452], [4.549, 8.932, 22.389], [8.049, 2.208, 23.778], [2.782, 0.103, 20.421], [8.05, 3.682, 22.392], [9.733, -0.253, 20.603], [6.087, 8.588, 19.026], [2.801, 0.916, 24.148], [2.804, 6.167, 24.157], [6.298, 5.002, 20.626], [6.3, 4.796, 22.683], [1.426, 2.785, 19.305], [9.415, 0.528, 16.606], [1.214, 4.768, 18.045], [4.548, 3.684, 22.393], [6.296, 6.168, 24.152], [6.299, 0.916, 24.146], [0.877, -0.097, 18.559], [7.506, 0.835, 15.884], [4.546, 6.208, 22.197], [8.073, 8.0, 19.625], [4.548, 0.958, 22.192], [9.796, 0.915, 24.151], [1.049, 8.933, 22.392], [2.799, -0.453, 22.677], [1.046, 6.21, 22.202], [4.564, -0.351, 18.506], [7.908, 1.12, 20.102], [8.051, 7.46, 23.783], [2.696, 9.148, 18.711], [2.798, 8.609, 24.205], [1.046, 0.96, 22.195], [4.548, 2.208, 23.778], [9.801, 8.607, 24.208], [9.797, 6.165, 24.16], [0.856, 1.059, 20.138], [9.799, 4.798, 22.686], [1.105, 6.218, 19.8], [1.048, 2.21, 23.78], [6.302, -0.455, 22.677], [2.798, 4.798, 22.685], [0.457, 7.355, 16.453], [6.348, 2.181, 20.605], [2.739, 5.25, 20.538], [6.345, -0.429, 20.488], [9.793, 8.899, 18.963], [4.801, 1.091, 20.054], [4.606, 5.918, 19.98], [6.299, 3.356, 24.206], [8.261, 4.579, 18.417], [6.405, 9.091, 17.072], [9.922, 5.177, 20.387], [7.697, 2.501, 13.429], [9.799, 3.356, 24.208], [9.97, 3.672, 18.561], [2.798, 3.356, 24.208], [3.327, 6.023, 16.598], [6.095, 0.351, 16.862], [6.864, 4.094, 13.573], [10.211, 3.782, 14.653], [6.144, 4.17, 15.089], [2.481, 1.951, 16.992], [2.273, 0.668, 14.174], [0.705, 5.468, 12.437], [4.71, 0.706, 15.835], [4.248, 7.914, 19.725], [9.932, 6.677, 15.077], [0.745, 0.336, 13.373], [3.103, 4.234, 16.213], [5.595, 4.407, 12.24], [9.94, 0.755, 14.66], [3.928, 5.001, 18.267], [0.584, 9.321, 12.414], [10.081, 5.374, 13.841], [4.787, 6.679, 16.11], [1.1, 8.214, 19.885], [2.722, 3.383, 17.996], [9.527, 2.394, 13.836], [6.305, 1.409, 18.281], [10.147, 6.902, 18.276], [2.83, 0.422, 15.814], [2.137, 6.709, 15.455]]}, "run_times": ["melt and quench of 2 cells with the learned potential PET-MAD, 64 runs (170 atoms): 2,516 to 6,238 s each on 4 vCPUs (AMD EPYC, Intel Xeon).", "r²SCAN relaxation, 128 runs (170 atoms): 104 to 777 s each on 16 vCPUs (AMD EPYC, Intel Xeon).", "HSE06 single point, 4 runs (170 atoms): 717 to 987 s each on 16 vCPUs (AMD EPYC, Intel Xeon)."]}